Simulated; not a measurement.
{"formula": "WPO5", "space_group": "P2_12_12_1", "property": "orbital make-up of the electronic states", "method": {"name": "r²SCAN+U (U = 3 eV on W), with Löwdin's projections of the states", "program": "our DFT code", "known_error": "In our tests on eleven compounds of Cr to Ni, VASP's U, which acts on other orbitals than our DFT code's, gave the d states 1 to 9 points more of the valence edge, in one made the lowest empty state another band's, and moved the d states' centre up by up to 0.4 eV and the anion's p down by up to 0.6 in the five where those were compared, while another choice of orbitals often changes a share by 10 to 60% of itself."}, "notes": ["Our DFT code projects the states on free atoms' orbitals, made orthogonal by Löwdin's method, and our own script averages over energy, so counts and shares are approximate.", "A shell's centre is the mean energy of the middle 80% of its filled states, over all its element's atoms, and its marks are the means around their 10% and 90% points. Its count includes its share of the bonds, so a formally empty shell has one too.", "What a shell has below the lowest energy that is counted, as in the 2s bands of N, O and F, is left out, so its count can be short.", "Energies are from the valence-band top, and states are counted down to −12 eV. A shell may have gaps between its marks, so its centre is a mean and needn't be a level. Weight in a distant band can pull a mark far out, and the centre too.", "The U lowers the filled states of the shell that it acts on and raises the empty ones, so these figures depend on its size.", "The shares of the highest filled and the lowest empty state are means over any states that are degenerate with them. Those within 0.3 eV can differ, since a flatter band nearby can outweigh that state.", "The rest of the states lies in shells that aren't named, such as most elements' outer s, or in no orbital, as between the atoms. Most metals' empty p shells aren't projected on, so their neighbours' counts and shares take in part of that weight.", "These states are calculated without spin–orbit coupling, which would split W 5d.", "The remaining notes are on the crystal's structure and ground state.", "A real form can lie above another if it is made at high pressure or temperature. DFT can also misrank two forms, as r²SCAN puts rutile above anatase, and hcp Co above bcc.", "The gap in r²SCAN+U may be too narrow, but a U on Mo or W can also open a gap in a crystal that is really a metal.", "The magnetic orders were compared without spin–orbit coupling, which is strong on W, and can change which is lowest.", "r²SCAN+U can choose the wrong magnetic order, or give one to a crystal that really has none.", "A U can give moments to a compound with one d electron that really has none, as it does the metal SrVO₃, and VO₂, whose ions really pair.", "With a U, an order of the d orbitals can distort a crystal far more than it really does."], "caution": "The crystal's structure or ground state is in some doubt; see the notes after the results.", "structure": {"cell": {"a": 5.285, "b": 12.313, "c": 13.058}, "sites": [["W", "4a", 0.2437, 0.1003, 0.3998], ["W", "4a", 0.2467, 0.4016, 0.4044], ["P", "4a", 0.2261, 0.3684, 0.7699], ["P", "4a", 0.2326, 0.1313, 0.7698], ["O", "4a", 0.0263, 0.0784, 0.5182], ["O", "4a", 0.027, 0.4207, 0.5109], ["O", "4a", 0.0289, 0.6194, 0.7763], ["O", "4a", 0.042, 0.8795, 0.7697], ["O", "4a", 0.0561, 0.881, 0.1931], ["O", "4a", 0.0774, 0.6192, 0.1875], ["O", "4a", 0.2281, 0.5583, 0.3618], ["O", "4a", 0.2325, 0.942, 0.3624], ["O", "4a", 0.248, 0.7501, 0.3184], ["O", "4a", 0.2493, 0.2505, 0.4188]], "relaxed_in": "r²SCAN+U (U = 3 eV on W)", "starting_structure": "a measured one from the Crystallography Open Database"}, "values": {"filled_shells": {"W 5d": {"electrons_per_atom": 3.3, "centre_eV": -5.69, "lower_mark_eV": -9.2, "upper_mark_eV": -0.5}, "P 3p": {"electrons_per_atom": 1.0, "centre_eV": -7.81, "lower_mark_eV": -9.5, "upper_mark_eV": -4.6}, "O 2p": {"electrons_per_atom": 4.8, "centre_eV": -5.46, "lower_mark_eV": -8.9, "upper_mark_eV": -3.2}}, "shares_within_0.3_eV_of_the_valence_band_top_percent": {"W 5d": 57, "O 2p": 39, "P 3p": 1, "the rest": 3}, "shares_within_0.3_eV_of_the_conduction_band_bottom_percent": {"W 5d": 62, "O 2p": 33, "P 3p": 1, "the rest": 4}, "shares_of_the_highest_filled_state_percent": {"W 5d": 56, "O 2p": 40, "the rest": 3}, "shares_of_the_lowest_empty_state_percent": {"W 5d": 63, "O 2p": 31, "P 3p": 2, "the rest": 4}, "other_spins_edge_below_the_valence_band_top_eV": 2.83, "other_spins_edge_above_the_conduction_band_bottom_eV": 0.17, "top_and_bottom_have_opposite_spins": false}, "ground_state": {"method": "r²SCAN+U", "program": "our DFT code", "energy_above_hull_meV_per_atom": 18, "magnetic_order": "ferromagnetic", "kind_of_order_is_decided_in_this_method": false}, "notes_on_the_results": {"notes": ["The remaining notes are on the crystal's structure and ground state.", "The crystal's relaxation began in space group Pnma with 56 atoms in the primitive cell, and didn't keep that symmetry.", "The crystal lies 18 meV per atom above another structure of this formula, one from the Materials Project in space group P2_12_12_1 too but with its atoms arranged differently.", "The magnetic order is undecided, since the lowest states are too close to rank with confidence.", "The electrons with a U may settle in several states, and this is the lowest that a search found in this cell."]}, "run_times": {"this_property": ["Our DFT code, r²SCAN+U single point with density of states (56 atoms, 45 k-points, 275-point k-mesh for the density of states, spin-polarised): 18 min on 16 vCPUs (AMD EPYC)."]}}